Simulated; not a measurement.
{"material": "amorphous SiO₂/largely crystalline HfO₂ with an oxide layer of 50% Be and 50% Ga", "family": "dipole layers between amorphous silica and largely crystalline hafnia", "design": {"dopant": "Be", "codopant": "Ga", "share": 50}, "added_cations_1e14_per_cm2": {"Be": 3.63, "Ga": 3.63}, "method": "Learned potentials made this structure. NEP89 quenched the two films, and PET-MAD relaxed them, and then, with every mass set to 25 u, melted the middle of the stack at 5000 K, held it at 3200 K for 4.5 ps, cooled it to 1400 K in 9 ps and then to 100 K, and relaxed it. r²SCAN at 500 eV (PAW, Γ point, dipole correction) then relaxed it for up to 12 steps, towards 0.12 eV/Å. Atoms tagged 0 stayed where the potentials put them, and those tagged 2 moved as one body. The undoped stacks' and crystalline oxides' values were calculated beforehand in the DFT code, with the same PAW files. A threshold shift is the vacuum step of a blank, which is the same stack with a layer of HfO₂, less this stack's.", "check_against_measurements": "This method missed its check: for six elements, differences between mean shifts were 0.32 V off, where 0.25 was allowed and predicting no change gives 0.44. That supports a large change's direction, and not its size. The other quantities are unchecked. No measured shift was compared for Be. No measured shift was compared for Ga.", "limits": "There is no silicon channel, gate metal or fixed charge, and the layer was put at the interface by hand. The potentials have no explicit long-range electrostatics. PET-MAD's energies favour large dipoles more than r²SCAN's do, so it probably exaggerates differences between layers. The slab's free faces can set its gap. The melt's height is fixed by an assumed volume for each oxide, which the added thickness mostly repeats.", "note": "This is one small glass. Its step scatters from glass to glass by 0.6 to 1.2 V, depending on the layer, so only the mean of many is a prediction. A state's shares are as the DFT code divides it among the atoms, and another division would give other shares.", "zero_of_the_shifts": "The blank only adds HfO₂ to HfO₂, which should shift nothing, yet its vacuum step lies 0.26 ± 0.05 V from that of the stack with no layer, for an unknown cause. So the zero of these shifts is unsure by about that much, and those from the blank were mostly more negative than the measured ones.", "threshold_shift_of_all_cells_V": {"mean": 0.03, "standard_error": 0.076, "cells": 126, "mean_from_the_stack_with_no_layer": 0.293}, "r2SCAN": {"vacuum_step_hafnia_less_silica_eV": -1.046, "slab_gap_eV": 3.848, "highest_filled_state_shares": {"Si": 0.03, "O": 0.94, "Hf": 0.01, "Be": 0.01, "Ga": 0.0}, "lowest_empty_state_shares": {"Si": 0.06, "O": 0.55, "Hf": 0.05, "Be": 0.01, "Ga": 0.33}, "threshold_shift_V": -0.427, "largest_force_left_eV_per_angstrom": 0.06, "dopants": {"Be": {"effective_coordination_number": 2.78, "oxygen_bond_angstrom": 1.549, "share_of_its_oxygens_on_Si": 0.45, "share_of_its_oxygens_on_Hf": 0.45}, "Ga": {"effective_coordination_number": 3.89, "oxygen_bond_angstrom": 1.871, "share_of_its_oxygens_on_Si": 0.46, "share_of_its_oxygens_on_Hf": 0.38}}, "Si_O_Si_bridges": 43, "oxygens_on_one_Si": 10, "O_O_bonds": 0}, "structure_from_the_learned_potentials": {"cell_angstrom": [10.5, 10.5, 28.0], "elements": "Si Si O O O O O Si O O Si O O O Si O O O Si O O Si Si O O O O Si O O O O Si O Si O Si O Si O O O O O Si O Si Si Si O O Si Si O O O O O O Si O O O O O Si O Si Si O Si O O O O Hf O Hf Hf Hf O O O O O O Hf Hf Hf O O O Hf Hf Hf O O O O O Hf O O O O Hf Hf O O Hf O Hf O O O Hf Hf O O O Hf Hf O O Hf O Hf Hf O Hf O Hf O O O O O O O O O O O O O Be Ga O Ga O Ga O Be Be Ga O O O Be O O O", "tags": "000111010100000011001001000110110001111011011111100000000101101100010110222122122112112112122112112122221111222212121212121111222122111111112222111111111111111111", "positions_angstrom": [[7.484, 8.54, 6.204], [7.099, 0.85, 6.192], [1.597, 6.34, 5.861], [5.352, 10.482, 11.797], [6.706, 7.36, 12.739], [8.076, 9.599, 11.575], [4.735, 9.194, 8.87], [1.705, 8.938, 11.489], [6.748, 2.186, 5.326], [0.165, 9.326, 11.148], [2.865, 2.581, 6.329], [6.34, 3.605, 7.436], [8.898, 7.745, 6.25], [1.711, 3.65, 5.892], [1.023, 4.974, 6.503], [5.766, 0.5, 7.092], [0.428, 5.415, 13.637], [6.451, 4.869, 9.81], [5.43, 6.338, 5.967], [4.28, 2.982, 5.689], [5.63, 3.6, 12.028], [6.027, 9.98, 8.342], [9.657, 0.68, 8.022], [6.899, 0.88, 16.91], [5.428, 6.012, 7.582], [2.886, 7.628, 7.818], [1.308, 4.886, 8.105], [4.369, 5.043, 15.122], [0.472, 6.374, 11.078], [9.919, 5.189, 6.311], [6.713, 0.229, 9.608], [5.519, 5.688, 14.116], [6.574, 5.019, 8.219], [10.076, 2.051, 8.817], [5.82, 3.424, 5.896], [1.568, 3.095, 10.013], [6.847, 0.287, 11.222], [3.677, 1.672, 12.982], [0.245, 6.676, 12.674], [6.456, 7.503, 5.538], [3.587, 1.353, 10.305], [9.766, 4.695, 9.621], [7.07, 8.876, 7.752], [1.379, 7.923, 12.829], [5.212, 4.59, 10.856], [4.752, 6.003, 11.521], [5.186, 6.797, 12.876], [3.827, 0.675, 11.798], [9.234, 9.092, 10.431], [3.097, 2.569, 7.928], [2.08, 8.963, 5.732], [1.762, 10.338, 6.563], [2.645, 7.499, 6.214], [8.332, 1.097, 7.212], [2.472, 10.2, 8.006], [7.482, 9.965, 5.392], [10.321, 6.966, 8.262], [2.462, 8.483, 10.142], [4.007, 6.961, 5.524], [10.003, 6.342, 9.767], [2.616, 10.103, 12.072], [2.395, 1.121, 5.808], [9.324, 10.012, 9.11], [4.027, 3.962, 9.959], [0.201, 0.15, 6.892], [9.241, 6.435, 7.141], [7.943, 5.784, 7.832], [0.376, 3.612, 9.056], [3.154, 8.936, 8.74], [8.9, 7.514, 10.198], [3.092, 2.716, 9.555], [5.884, 4.93, 5.24], [5.702, 4.26, 20.744], [5.705, 7.761, 20.737], [8.23, 0.767, 20.938], [0.403, 7.657, 18.668], [8.227, 7.765, 20.935], [4.446, 0.76, 22.321], [5.433, 0.78, 18.493], [9.696, 4.263, 22.333], [2.976, 7.758, 20.928], [8.365, 5.98, 15.308], [4.409, 5.977, 18.931], [0.455, 0.774, 20.74], [3.869, 3.664, 14.598], [1.689, 6.033, 19.114], [4.447, 4.259, 22.327], [9.65, 4.453, 14.919], [2.996, 9.491, 16.956], [5.736, 2.513, 22.701], [8.178, 4.311, 13.32], [0.452, 4.261, 20.75], [9.696, 7.764, 22.322], [8.292, 6.118, 17.444], [0.495, 4.344, 18.577], [3.296, 2.506, 22.756], [1.247, 9.498, 19.12], [7.456, 9.688, 14.918], [0.488, 9.515, 22.684], [9.396, 8.051, 17.385], [1.864, 9.511, 21.217], [0.454, 7.76, 20.739], [2.98, 0.764, 20.931], [3.297, 9.509, 22.742], [9.826, 2.673, 18.555], [7.974, 9.439, 17.057], [5.698, 4.297, 18.522], [6.018, 2.031, 14.246], [8.546, 6.019, 22.755], [9.699, 0.765, 22.325], [5.707, 0.771, 20.742], [1.86, 2.511, 21.23], [4.844, 4.956, 16.689], [5.736, 9.512, 22.689], [9.65, 5.974, 18.956], [7.112, 6.013, 21.226], [0.558, 0.859, 18.565], [8.228, 4.264, 20.947], [10.244, 9.61, 14.278], [3.298, 6.014, 22.753], [5.506, 7.789, 18.596], [7.115, 9.515, 21.225], [1.762, 2.521, 19.132], [6.918, 7.672, 17.099], [8.296, 2.354, 17.336], [6.84, 2.427, 19.052], [4.445, 7.758, 22.316], [1.86, 6.008, 21.229], [8.549, 9.514, 22.753], [3.063, 6.111, 17.425], [0.486, 6.016, 22.701], [7.112, 2.515, 21.232], [4.255, 9.665, 18.76], [9.321, 0.351, 17.65], [6.89, 9.569, 18.884], [2.406, 8.899, 15.054], [6.906, 6.044, 19.059], [4.256, 7.782, 17.059], [4.643, 0.089, 16.333], [4.374, 2.573, 18.304], [8.548, 2.513, 22.76], [5.736, 6.012, 22.693], [0.488, 2.51, 22.704], [2.976, 4.26, 20.944], [7.594, 1.552, 11.836], [3.193, 7.632, 14.547], [7.046, 2.897, 12.914], [3.165, 6.178, 15.241], [6.044, 0.492, 15.213], [10.132, 4.924, 16.787], [8.696, 9.107, 13.565], [1.762, 7.712, 17.246], [2.875, 2.932, 18.089], [1.119, 9.055, 14.267], [7.68, 6.112, 13.605], [9.248, 7.3, 13.027], [2.237, 4.189, 17.42], [1.883, 0.652, 17.154], [4.492, 2.55, 13.84], [7.395, 4.22, 17.321], [4.107, 7.828, 13.362], [9.062, 2.668, 15.534]]}, "structure_after_r2SCAN": {"cell_angstrom": [10.5, 10.5, 28.0], "elements": "Si Si O O O O O Si O O Si O O O Si O O O Si O O Si Si O O O O Si O O O O Si O Si O Si O Si O O O O O Si O Si Si Si O O Si Si O O O O O O Si O O O O O Si O Si Si O Si O O O O Hf O Hf Hf Hf O O O O O O Hf Hf Hf O O O Hf Hf Hf O O O O O Hf O O O O Hf Hf O O Hf O Hf O O O Hf Hf O O O Hf Hf O O Hf O Hf Hf O Hf O Hf O O O O O O O O O O O O O Be Ga O Ga O Ga O Be Be Ga O O O Be O O O", "tags": "000111010100000011001001000110110001111011011111100000000101101100010110222122122112112112122112112122221111222212121212121111222122111111112222111111111111111111", "positions_angstrom": [[7.484, 8.54, 6.204], [7.099, 0.85, 6.192], [1.597, 6.34, 5.861], [5.487, 10.671, 11.803], [6.879, 7.509, 12.273], [8.215, 9.823, 11.556], [4.735, 9.194, 8.87], [1.8, 9.142, 11.45], [6.748, 2.186, 5.326], [0.25, 9.482, 11.095], [2.865, 2.581, 6.329], [6.34, 3.605, 7.436], [8.898, 7.745, 6.25], [1.711, 3.65, 5.892], [1.023, 4.974, 6.503], [5.766, 0.5, 7.092], [0.642, 5.645, 13.508], [6.469, 4.867, 9.807], [5.43, 6.338, 5.967], [4.28, 2.982, 5.689], [5.601, 3.758, 12.028], [6.027, 9.98, 8.342], [9.657, 0.68, 8.022], [7.204, 1.267, 16.671], [5.428, 6.012, 7.582], [2.886, 7.628, 7.818], [1.308, 4.886, 8.105], [4.606, 5.386, 14.87], [0.602, 6.553, 11.015], [9.919, 5.189, 6.311], [6.746, 0.252, 9.564], [5.763, 6.037, 13.869], [6.574, 5.019, 8.219], [10.076, 2.051, 8.817], [5.82, 3.424, 5.896], [1.586, 3.094, 10.016], [6.95, 0.459, 11.151], [3.833, 1.886, 12.942], [0.416, 6.924, 12.6], [6.456, 7.503, 5.538], [3.737, 1.477, 10.264], [9.83, 4.743, 9.699], [7.07, 8.876, 7.752], [1.558, 8.141, 12.778], [5.177, 4.71, 10.802], [4.742, 6.162, 11.364], [5.353, 7.066, 12.577], [3.958, 0.86, 11.783], [9.303, 9.165, 10.432], [3.097, 2.569, 7.928], [2.08, 8.963, 5.732], [1.762, 10.338, 6.563], [2.645, 7.499, 6.214], [8.332, 1.097, 7.212], [2.472, 10.2, 8.006], [7.482, 9.965, 5.392], [10.321, 6.966, 8.262], [2.519, 8.539, 10.16], [4.007, 6.961, 5.524], [10.055, 6.406, 9.785], [2.686, 10.34, 11.987], [2.395, 1.121, 5.808], [9.333, 9.999, 9.066], [3.993, 4.085, 9.912], [0.201, 0.15, 6.892], [9.241, 6.435, 7.141], [7.943, 5.784, 7.832], [0.386, 3.629, 9.078], [3.154, 8.936, 8.74], [8.961, 7.588, 10.22], [3.119, 2.786, 9.536], [5.884, 4.93, 5.24], [6.055, 4.687, 20.45], [6.058, 8.188, 20.443], [8.583, 1.194, 20.644], [0.716, 8.067, 18.38], [8.58, 8.192, 20.641], [4.799, 1.187, 22.027], [5.729, 1.18, 18.234], [10.048, 4.69, 22.039], [3.329, 8.184, 20.634], [8.524, 6.271, 15.059], [4.743, 6.386, 18.656], [0.808, 1.2, 20.446], [4.081, 4.03, 14.322], [2.017, 6.456, 18.824], [4.8, 4.685, 22.033], [9.795, 4.722, 14.691], [3.253, 9.902, 16.79], [6.089, 2.939, 22.407], [8.341, 4.614, 13.038], [0.804, 4.688, 20.456], [10.049, 8.19, 22.028], [8.594, 6.522, 17.174], [0.818, 4.75, 18.281], [3.649, 2.933, 22.462], [1.664, 9.913, 18.77], [7.712, 10.06, 14.706], [0.84, 9.942, 22.39], [9.7, 8.445, 17.111], [2.217, 9.938, 20.923], [0.806, 8.186, 20.445], [3.333, 1.19, 20.637], [3.65, 9.935, 22.448], [10.16, 3.076, 18.3], [8.291, 9.846, 16.814], [6.006, 4.698, 18.244], [6.249, 2.383, 14.041], [8.899, 6.445, 22.461], [10.052, 1.191, 22.031], [6.059, 1.198, 20.448], [2.213, 2.938, 20.936], [5.136, 5.328, 16.416], [6.088, 9.938, 22.395], [9.992, 6.378, 18.658], [7.465, 6.44, 20.932], [0.894, 1.288, 18.28], [8.58, 4.691, 20.653], [10.53, 9.948, 14.183], [3.65, 6.44, 22.459], [5.824, 8.202, 18.32], [7.467, 9.942, 20.931], [2.102, 2.945, 18.844], [7.22, 8.088, 16.82], [8.594, 2.73, 17.136], [7.158, 2.824, 18.783], [4.797, 8.185, 22.022], [2.212, 6.435, 20.935], [8.901, 9.941, 22.459], [3.378, 6.525, 17.16], [0.839, 6.442, 22.407], [7.465, 2.941, 20.938], [4.569, 10.055, 18.548], [9.642, 0.749, 17.423], [7.217, 9.978, 18.622], [2.753, 9.314, 14.84], [7.24, 6.464, 18.775], [4.546, 8.203, 16.801], [4.937, 0.476, 16.177], [4.689, 2.985, 18.029], [8.901, 2.94, 22.466], [6.088, 6.439, 22.399], [0.841, 2.937, 22.41], [3.329, 4.686, 20.65], [7.678, 1.811, 11.57], [3.504, 8.033, 14.323], [7.246, 3.175, 12.684], [3.454, 6.572, 14.99], [6.293, 0.878, 15.016], [10.369, 5.244, 16.51], [8.992, 9.449, 13.464], [2.034, 8.088, 16.935], [3.187, 3.321, 17.761], [1.41, 9.409, 14.16], [7.803, 6.404, 13.372], [9.448, 7.617, 12.942], [2.552, 4.602, 17.124], [2.216, 1.134, 16.86], [4.739, 2.976, 13.462], [7.7, 4.607, 17.079], [4.35, 8.166, 13.074], [9.251, 2.939, 15.28]]}, "run_times": ["melt and quench of 2 cells with the learned potential PET-MAD, 64 runs (162 atoms): 2,162 to 5,181 s each on 4 vCPUs (AMD EPYC, Intel Xeon).", "r²SCAN relaxation, 127 runs (162 atoms): 99 to 544 s each on 16 vCPUs (AMD EPYC, Intel Xeon).", "HSE06 single point, 4 runs (162 atoms): 390 to 727 s each on 16 vCPUs (AMD EPYC, Intel Xeon)."]}